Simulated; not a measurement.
{"formula": "LaGdHf2O7", "space_group": "Imma", "property": "relaxed structure and formation energy", "method": {"name": "r²SCAN", "program": "dft", "known_error": "On oxides and halides in our tests, it missed measured formation enthalpies by 0.07 eV per atom and volumes by 1% on average. Its competing phases and elements may have used any of our builds. Put on one zero, their energies agreed within 0.13 meV per atom in nine of ten, but about one magnetic run in fifty ended in another state."}, "notes": ["A learned potential took the relaxation's first steps, and DFT finished it. No distortion of lower symmetry was looked for, except any that an order of spins or orbitals brings, so the crystal may be unstable against one.", "The values with spin–orbit coupling rest on a further run, with no atom moved and the spins started along c. All the others leave it out.", "The hull is built from a list of measured and predicted phases of these elements, in the same method. Most of those were relaxed by a learned potential and then loosely by DFT, which in a few left the potential's cell as it was.", "In our tests the cohesive energies of 22 transition metals missed by 0.4 eV per atom on average, and a compound carries its elements' errors in proportion.", "A label such as Hf1 counts that element's sites, in the structure's order.", "Our list of phases has no other structure of this formula, so none was compared.", "The gap in r²SCAN is typically 20 to 30% too narrow, by our tests.", "With spin–orbit coupling a gap in r²SCAN is usually too narrow, so it needn't be nearer the real one than the gap without.", "r²SCAN can choose the wrong magnetic order, or give one to a crystal that really has none."], "values": {"formation_energy_eV_per_atom": -3.821, "energy_above_hull_meV_per_atom": 1, "cohesive_energy_eV_per_atom": 7.51, "band_gap_eV": 4.27, "gap_is_direct": false, "least_direct_gap_eV": 4.31, "density_g_per_cm3": 8.4, "volume_Å3_per_atom": 13.75, "magnetic_order": "antiferromagnetic", "kind_of_order_is_decided_in_this_method": true, "net_moment_μB_per_formula_unit": 0.0, "formation_energy_with_spin_orbit_eV_per_atom": -3.819, "band_gap_with_spin_orbit_eV": 4.11, "dimensions_of_bonding": 3, "is_polar": false, "nearest_neighbours_Å": {"Hf–O": 2.08, "Gd–O": 2.26, "La–O": 2.36}, "neighbours": {"La": "8 O (2 at 2.36, 2 at 2.60 and 4 at 2.61 Å)", "Gd": "8 O (2 at 2.26, 4 at 2.57 and 2 at 2.60 Å, the nearest two 180° apart)", "Hf1 and Hf2": "6 O at 2.08 Å [HfO₆ octahedron, angles 81 to 99°]", "O1": "2 Gd at 2.26 Å and 2 La at 2.36 Å", "O2": "2 Hf at 2.08 Å (130° apart) and 2 La at 2.60 Å", "O3": "2 Hf at 2.08 Å (130° apart) and 2 Gd at 2.60 Å", "O4": "2 Hf at 2.08 Å (130° apart), 1 Gd at 2.57 Å and 1 La at 2.61 Å"}, "shortest_distances_of_other_pairs_Å": {"La–La": 3.76, "Gd–Hf": 3.76, "Hf–Hf": 3.76, "La–Hf": 3.77, "Gd–Gd": 3.77, "La–Gd": 3.77}, "lowest_mixture_of_other_formulas": [{"formula": "La3GdHf4O14", "space_group": "R-3m", "share_of_atoms": 0.667, "formation_energy_eV_per_atom": -3.834, "structure_is_by_analogy": true}, {"formula": "Gd2Hf2O7", "space_group": "Fd-3m", "share_of_atoms": 0.333, "formation_energy_eV_per_atom": -3.799, "structure_is_from": "the Materials Project"}], "energy_above_that_mixture_meV_per_atom": 1}, "structure": {"cell": {"a": 7.529, "b": 7.537, "c": 10.665}, "sites": [["La", "4c", 0.25, 0.25, 0.25], ["Gd", "4a", 0, 0, 0], ["Hf", "4b", 0, 0, 0.5], ["Hf", "4d", 0.25, 0.25, 0.75], ["O", "4e", 0, 0.25, 0.1163], ["O", "4e", 0, 0.25, 0.4178], ["O", "4e", 0, 0.25, 0.8326], ["O", "16j", 0.2095, 0.0435, 0.6236]], "relaxed_in": "r²SCAN", "before_relaxation": {"source": "a guess, made by putting other elements into another crystal's structure, and relaxing or resizing it with learned potentials", "space_group": "Imma", "cell": {"a": 7.508, "b": 7.51, "c": 10.628}, "sites": [["La", "4c", 0.25, 0.25, 0.25], ["Gd", "4a", 0, 0, 0], ["Hf", "4b", 0, 0, 0.5], ["Hf", "4d", 0.25, 0.25, 0.75], ["O", "4e", 0, 0.25, 0.1165], ["O", "4e", 0, 0.25, 0.4186], ["O", "4e", 0, 0.25, 0.8322], ["O", "16j", 0.2089, 0.0439, 0.6237]]}}, "notes_on_the_results": {"notes": ["Through its 8 O, La shares edges with 2 La, 4 Gd and 6 Hf. Through its 8 O, Gd shares edges with 4 La, 2 Gd and 6 Hf. Through its 6 O, Hf1 shares edges with 4 La and 2 Gd, and corners with 6 Hf (Hf–O–Hf 130°). Through its 6 O, Hf2 shares edges with 2 La and 4 Gd, and corners with 6 Hf (Hf–O–Hf 130°).", "The formation energy is relative to double hcp La, ferromagnetic hcp Gd, hcp Hf and O₂ molecules.", "The relaxed crystal is itself among the listed phases, one built by analogy with a form of LaNdZr₂O₇.", "The band gap is indirect, from Γ to the zone-boundary point k = (0, 0.5, 0.5). The least direct gap lies at the zone-boundary point k = (0.5, 0.5, 0). Here k is in the reciprocal axes of the conventional cell."]}, "run_times": {"relaxation_and_ground_state": ["The learned potential PET-OMat, first guess at the structure, which DFT may not use (22 atoms): 13 s on 4 vCPUs (AMD EPYC).", "r²SCAN single point, 4 runs (22 atoms, spin-polarised): from 11 s to 40 s (both of those: 3×3×3 k-mesh, light settings) on 4 vCPUs, summing to 77 s.", "r²SCAN single point, 7 runs (spin-polarised): from 13 s to 36 s (both of those: 44 atoms, 16 k-points, light settings) on 16 vCPUs, summing to 2.6 min.", "r²SCAN relaxation (22 atoms, 3×3×3 k-mesh, spin-polarised, 5 steps): 12 s on 16 vCPUs (AMD EPYC).", "r²SCAN single point with band energies, 4 runs (22 atoms, spin-polarised): from 8 s (3×3×3 k-mesh, bands at 8 k-points) to 27 s (5×5×5 k-mesh, bands at 50 k-points) on 16 vCPUs (AMD EPYC), summing to 81 s.", "r²SCAN+SOC single point with band energies, 2 runs (22 atoms, 3×3×3 k-mesh): 21 s (with a search for the band edges over many further k-points) and 34 s (bands at 8 k-points) on 16 vCPUs.", "Together these used 87 vCPU-minutes."]}}